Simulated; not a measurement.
{"formula": "La6P2Se3S", "space_group": "C2/m", "property": "relaxed structure and formation energy", "method": {"name": "r²SCAN+rVV10", "program": "dft", "known_error": "On compounds with a large volume per atom in our tests, it missed measured formation enthalpies by 0.06 eV per atom and volumes by 1.7% on average. Its competing phases and elements may have used one too. Put on one zero, their energies agreed within 0.13 meV per atom in nine of ten, but about one magnetic run in fifty ended in another state."}, "notes": ["A learned potential took the relaxation's first steps, and DFT finished it. No distortion of lower symmetry was looked for, except any that an order of spins or orbitals brings, so the crystal may be unstable against one.", "The hull is built from a list of measured and predicted phases of these elements, in the same method. Most of those were relaxed by a learned potential and then loosely by DFT, which in a few left the potential's cell as it was.", "The states at the Fermi level are averaged over about 0.1 eV.", "A label such as La1 counts that element's sites, in the structure's order.", "The formation energy is relative to double hcp La, black P (measured enthalpies usually start from red P or else from white P, which lies higher), trigonal Se and orthorhombic S₈.", "Our list of phases has no other structure of this formula, so none was compared."], "structure": {"cell": {"a": 18.652, "b": 4.253, "c": 8.564, "beta": 103.93}, "sites": [["La", "4i", 0.1639, 0, 0.5936], ["La", "4i", 0.1707, 0, 0.074], ["La", "4i", 0.4959, 0, 0.2573], ["P", "4i", 0.3341, 0, 0.1683], ["Se", "2a", 0, 0, 0], ["Se", "4i", 0.3336, 0, 0.6663], ["S", "2c", 0, 0, 0.5]], "relaxed_in": "r²SCAN+rVV10", "before_relaxation": {"source": "a calculated one from the Alexandria database", "space_group": "C2/m", "cell": {"a": 18.701, "b": 4.257, "c": 8.6, "beta": 104.04}, "sites": [["La", "4i", 0.1641, 0, 0.594], ["La", "4i", 0.1709, 0, 0.0738], ["La", "4i", 0.4956, 0, 0.2573], ["P", "4i", 0.3341, 0, 0.1681], ["Se", "2a", 0, 0, 0], ["Se", "4i", 0.3337, 0, 0.6663], ["S", "2c", 0, 0, 0.5]]}}, "values": {"formation_energy_eV_per_atom": -2.212, "energy_above_hull_meV_per_atom": 2, "cohesive_energy_eV_per_atom": 5.85, "band_gap_eV": 0.0, "states_at_fermi_level_per_eV_per_atom": 0.4, "unenhanced_sommerfeld_coefficient_mJ_per_K2_per_mol_of_atoms": 0.95, "density_g_per_cm3": 5.86, "volume_Å3_per_atom": 27.47, "magnetic_order": "none", "dimensions_of_bonding": 3, "is_polar": false, "nearest_neighbours_Å": {"La–P": 2.93, "La–S": 2.96, "La–Se": 3.07}, "neighbours": {"La1": "2 P at 2.94 Å, 1 S at 2.97 Å and 3 Se (1 at 3.07 and 2 at 3.09 Å) [LaP₂SSe₃ octahedron]", "La2": "3 P at 2.96 Å and 3 Se at 3.09 Å [LaP₃Se₃ octahedron]", "La3": "1 P at 2.93 Å, 2 S at 2.96 Å and 3 Se (2 at 3.08 and 1 at 3.09 Å) [LaPS₂Se₃ octahedron]", "P": "6 La (1 at 2.93, 2 at 2.94 and 3 at 2.96 Å)", "Se1 and Se2": "6 La at 3.07 to 3.09 Å", "S": "6 La (4 at 2.96 and 2 at 2.97 Å)"}, "lowest_mixture_of_other_formulas": [{"formula": "La8P3Se4S", "space_group": "R-3m", "share_of_atoms": 0.667, "formation_energy_eV_per_atom": -2.194, "structure_is_from": "Alexandria"}, {"formula": "La4PSe2S", "space_group": "P2/m", "share_of_atoms": 0.333, "formation_energy_eV_per_atom": -2.256, "structure_is_from": "Alexandria"}], "energy_above_that_mixture_meV_per_atom": 2}, "notes_on_the_results": {"notes": ["Through its 2 P, 3 Se and 1 S, La1 shares edges with 12 La, and corners with 6 La (La–P/S/Se–La 179 to 180°). Through its 3 P and 3 Se, La2 shares edges with 12 La, and corners with 6 La (La–P/Se–La 179 to 180°). Through its 1 P, 3 Se and 2 S, La3 shares edges with 12 La, and corners with 6 La (La–P/S/Se–La 179 to 180°).", "The relaxed crystal is itself among the listed phases, one from Alexandria.", "No lower state came from starting with parallel spins."]}, "run_times": {"relaxation_and_ground_state": ["The learned potential PET-MAD, first guess at the structure, which DFT may not use (12 atoms): 13 s on 4 vCPUs (AMD EPYC).", "r²SCAN+rVV10 single point (12 atoms, 36 k-points, spin-polarised): 23 s on 4 vCPUs (AMD EPYC).", "r²SCAN+rVV10 single point, 4 runs (12 atoms): from 11 s (108 k-points, light settings) to 18 s (108 k-points, spin-polarised, light settings) on 16 vCPUs (AMD EPYC), summing to 61 s.", "r²SCAN+rVV10 relaxation (12 atoms, 135 k-points, 5 steps): 25 s on 16 vCPUs (AMD EPYC).", "r²SCAN+rVV10 single point with band energies (12 atoms, 135 k-points, bands at 204 k-points): 24 s on 16 vCPUs (AMD EPYC).", "Together these used 32 vCPU-minutes."]}}